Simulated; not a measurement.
{"formula": "HfVRh4Zn2", "space_group": "P4/mmm", "property": "optical response and colour of a metal", "method": {"name": "r²SCAN", "program": "dft", "known_error": "In our tests on 21 metals, its reflectance near 633 nm missed the measured one by 4 percentage points in the median, but by 19 to 28 in copper, TiN and AuAl₂, and in an earlier test by 38 in VN."}, "notes": ["The spectrum is that of independent particles, without local fields or spin–orbit coupling. The free electrons' damping isn't calculated, but taken as 0.1 eV. The transitions between bands are smeared by 0.1 eV, and their lifetimes, which would smooth peaks and dips, are left out.", "A reflectance is a flat surface's at normal incidence, and the colour is that of its mirror reflection in daylight. They and ε are means over polarisations. The film is free-standing and has that mean ε, and the sunlight is AM1.5G. The sphere is far smaller than the wavelength, and a value for a range is a mean over photon energy. The dip is the lowest clear local minimum from 390 to 750 nm, and its place is only rough.", "These are the figures of the magnetic order that is given, and can change much with that order. The plasma energy and colour can be far off if the moments are false.", "The lowest plasmon is taken as the first energy at which ε₁ rises through zero with an ε₂ under 2, or under 5 if that zero is sharp. The strongest peak of energy loss can lie far higher. Over 8 eV ε₁ often grazes zero, so the plasmon can be many eV wide, and another zero could have counted. Its energy hasn't been tested against measurement.", "The remaining notes are on the crystal's structure and ground state.", "r²SCAN can give a metal moments that are too large, or that the real one lacks, and can choose the wrong order."], "caution": "The crystal's structure or ground state is in some doubt; see the notes after the results.", "structure": {"cell": {"a": 4.291, "c": 6.19}, "sites": [["Hf", "1a", 0, 0, 0], ["V", "1d", 0.5, 0.5, 0.5], ["Rh", "4i", 0, 0.5, 0.2645], ["Zn", "1b", 0, 0, 0.5], ["Zn", "1c", 0.5, 0.5, 0]], "relaxed_in": "r²SCAN", "starting_structure": "a calculated one from the Open Quantum Materials Database"}, "values": {"unscreened_plasma_energy_of_free_electrons_eV": 2.61, "least_unscreened_plasma_energy_over_polarisations_eV": 2.49, "polarisation_of_plasmon_and_onset": "along c", "lowest_plasmon_eV": 15.21, "interband_onset_eV": null, "reflectance_percent": {"450 nm": 56, "550 nm": 49, "633 nm": 49, "650 nm": 50}, "permittivity_at_633_nm": {"ε1": 7.2, "ε2": 20}, "dip_in_reflectance": {"wavelength_nm": 610, "reflectance_percent": 48}, "interband_ε2": {"0.5 eV": 55, "0.75 eV": 40, "1 eV": 32, "1.25 eV": 31, "1.5 eV": 28, "2 eV": 19, "3 eV": 23, "5 eV": 9.8}, "colour_CIELAB": {"L*": 76, "a*": 2, "b*": -6, "C*": 7}, "sunlight_absorbed_by_an_opaque_piece_percent": 45, "daylight_through_a_10_nm_film_percent": 21, "width_of_hyperbolic_range_eV": 0.0, "absorption_of_a_small_sphere_in_water_um2_per_um3": {"400 to 700 nm": 9.3, "700 to 1350 nm": 4.2}, "mean_interband_ε2_from_800_to_2500_nm": 36}, "ground_state": {"method": "r²SCAN", "program": "dft", "energy_above_hull_meV_per_atom": 16, "magnetic_order": "ferromagnetic", "kind_of_order_is_decided_in_this_method": false}, "notes_on_the_results": {"notes": ["The free electrons' plasma energy is 2.61 eV (2.5 across c and 2.9 along c). The plasmon is given for light polarised along c, where the crystal conducts best. That polarisation's ε₁ first rises through zero at 0.49 eV, but with an ε₂ of 50 that is too damped to count as a plasmon. The lowest zero that is sharp, or has little loss, is the plasmon at 15.21 eV.", "Up to 8 eV, the mean ε₂ of the transitions between bands has a local peak of 28 at 2.7 eV. For light polarised along c, the ε₂ of the transitions between bands is already over 1 at 0.3 eV, the lowest energy that is looked at, so no onset is given. A clear window, in which it stays under 1 just above the plasmon, is looked for only where the plasmon lies under 5 eV.", "At 633 nm, depending on the polarisation, it reflects 48% across c and 52% along c, a contrast of 4 points.", "The absorption of a small sphere of it in water has no strong, clear peak between 0.5 and 5 eV, but rises to 52 μm² per μm³ by 5 eV. The sphere's plasmon needs ε₁ near −3.5 and a small ε₂.", "From 0.33 eV to 0.48 eV, ε₁ is negative for one polarisation and positive for another, and that is the widest of several such stretches. But to count as hyperbolic it has to be larger in size than ε₂ in both, and no such range is 0.05 eV wide. Within that stretch it comes nearest at 0.44 eV, where ε is 8.9 + 72i across c and −6.9 + 55i along c.", "The remaining notes are on the crystal's structure and ground state.", "The magnetic order is undecided, since the lowest states are too close to rank with confidence."]}, "run_times": {"this_property": ["r²SCAN single point with independent-particle optics (8 atoms, 768 k-points, 384-point k-mesh for the optics, 134 bands, k·p interpolation between the k-points, spin-polarised): 2.6 min on 4 vCPUs (AMD EPYC)."]}}